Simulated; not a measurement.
{"formula": "Na4UO5", "space_group": "I4/m", "property": "surface energy and band edges", "of": {"face": "(0 0 1)", "termination": "Na4UO5, with Na4UO5 at 2.32 Å beneath it as cut"}, "method": {"name": "r²SCAN on a slab, with HSE06 for the band edges that are marked so", "program": "dft", "known_error": "In our tests on ten faces, ionisation energies were on average 0.4 eV off in HSE06 and 0.8 in r²SCAN, and up to 1.1 and 1.7 too low (MgO), and seven faces' affinities 0.3 and 0.4 eV off on average, and up to 0.9 and 1.2; the surface energy is untested."}, "notes": ["The band edges are the crystal's own, and leave out the face's states in the gap.", "The cut breaks 14.3 Na–O (2.35 Å) and 3.6 U–O (2.32 Å) bonds per nm², for the two new faces together.", "The slab is bare and stoichiometric. A learned potential (PET-OMat) chose its cut and starting positions, from which r²SCAN relaxed it, with its middle held. A reconstruction may have been missed.", "The remaining notes are on the crystal's structure and ground state.", "Where empty 5f levels set the gap, that in r²SCAN can be far narrower than a hybrid functional's, and we haven't tested it against measurement.", "With spin–orbit coupling a gap in r²SCAN is usually too narrow, so it needn't be nearer the real one than the gap without."], "structure": {"cell": {"a": 7.487, "c": 4.633}, "sites": [["Na", "8h", 0.1953, 0.4045, 0], ["U", "2a", 0, 0, 0], ["O", "2b", 0, 0, 0.5], ["O", "8h", 0.0795, 0.7418, 0]], "relaxed_in": "r²SCAN", "starting_structure": "a calculated one from the Materials Project", "slab": {"atoms": 80, "thickness_A": 18.5, "surface_cell": {"a": 7.49, "b": 7.49, "gamma": 90.0}}}, "values": {"surface_energy_J_per_m2": 0.6, "ionisation_energy_eV": 4.29, "electron_affinity_eV": 1.89, "ionisation_energy_hse06_eV": 5.06, "electron_affinity_hse06_eV": 0.97, "gap_at_face_eV": 2.16, "empty_surface_states_below_conduction_bottom_eV": 0.25, "tensile_surface_stress_averaged_over_directions_N_per_m": 1.1, "outer_atoms_move_out_from_slab_middle_A": {"O": {"least": -0.21, "greatest": 0.07}, "Na": 0.01, "U": -0.02}}, "ground_state": {"method": "r²SCAN", "program": "dft", "energy_above_hull_meV_per_atom": 0, "magnetic_order": "none"}, "notes_on_the_results": {"notes": ["The band edges in HSE06 rest on its gap for the crystal, of 4.10 eV. Spin–orbit coupling, which is left out, may narrow this gap, as it does those of UO₃'s forms by 0.4 to 1.0 eV (Wei et al., 2025). Without it, HSE06's gaps for four of those are 0.3 to 1.3 eV wider than the measured ones.", "The values leave out spin–orbit coupling, which takes the crystal's gap from 2.40 to 2.08 eV, and can move both band edges.", "The remaining notes are on the crystal's structure and ground state.", "An estimate puts this formula's other structure higher. It rests on a stored DFT result in the DFT code's r²SCAN."]}, "run_times": {"this_property": ["The learned potential PET-OMat, first guess at the structure, which DFT may not use (10 atoms): 13 s on 4 vCPUs (AMD EPYC).", "The learned potential PET-OMat, screening and relaxations of candidate slabs, 3 runs (at most 128 atoms): from 48 s (1 face) to 6.0 min (14 faces) on 16 vCPUs (Intel Xeon), summing to 7.7 min.", "r²SCAN relaxation in a fixed cell, 6 runs (cell with vacuum): from 16 s (30 atoms, 12 k-points, 5 steps) to 22 s (80 atoms, 9 k-points, 6 steps) on 16 vCPUs, summing to 1.9 min.", "r²SCAN single point, 4 runs (cell with vacuum): from 10 s (40 atoms, 25 k-points) to 20 s (80 atoms, 9 k-points) on 16 vCPUs (AMD EPYC), summing to 53 s.", "r²SCAN single point, 8 runs: from 7 s (10 atoms, 5×5×5 k-mesh) to 30 s (50 atoms, 9 k-points, cell with vacuum) on 4 vCPUs (AMD EPYC), summing to 2.4 min.", "r²SCAN single point with band energies, 3 runs (cell with vacuum): from 23 s (40 atoms, 25 k-points, bands at 24 k-points) to 29 s (80 atoms, 9 k-points, bands at 11 k-points) on 16 vCPUs (AMD EPYC), summing to 77 s.", "r²SCAN single point with band energies (10 atoms, 81 k-points, bands at 1 k-point): 6 s on 4 vCPUs (AMD EPYC).", "HSE06 single point with band energies (10 atoms, 81 k-points, bands at 3 k-points): 36 s on 16 vCPUs (AMD EPYC).", "HSE06 single point, 3 runs (cell with vacuum): from 2.2 min (30 atoms, 9 k-points) to 8.5 min (50 atoms, 4 k-points) on 16 vCPUs (AMD EPYC), summing to 13 min.", "Together these used 7.0 vCPU-hours.", "These runs were for 3 cuts of its faces together."]}}